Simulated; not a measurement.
{"formula": "CrF3", "space_group": "Fd-3m", "property": "band gap and magnetic moments under pressure", "method": {"name": "r²SCAN+U (U = 1 eV on Cr), from cells of slightly less and more volume with the shape and atoms relaxed, at 0 K", "program": "dft", "known_error": "In our tests of r²SCAN on nine mostly stiff crystals without moments, the gap's dE/d ln V was on average 1.0 eV from the measured one and its dE/dP 7 meV per GPa, though a soft crystal's error per GPa can be many times that, and those tests say nothing of a magnet's slopes."}, "notes": ["The remaining notes are on the crystal's structure and ground state.", "In our tests on five chlorides and bromides, the gap in r²SCAN with a U was up to 1.5 eV too narrow. We have tested no fluoride, whose gap may be several eV too narrow.", "r²SCAN+U can choose the wrong magnetic order, or give one to a crystal that really has none."], "caution": "The crystal's structure or ground state is in some doubt; see the notes after the results.", "structure": {"origin_choice": 2, "cell": {"a": 10.174}, "sites": [["Cr", "16c", 0, 0, 0], ["F", "48f", 0.3131, 0.125, 0.125]], "relaxed_in": "r²SCAN+U (U = 1 eV on Cr)", "starting_structure": "a calculated one from the Open Quantum Materials Database"}, "values": {"gap_slope_with_pressure_meV_per_GPa": 30.8, "gap_slope_with_log_volume_eV": -1.94, "least_direct_gap_slope_with_log_volume_eV": -1.93, "log_moment_slope_with_log_volume": 0.06, "hydrostatic_bulk_modulus_GPa": 62.9}, "measured": ["Measured on CrF3 (R-3c): bulk modulus 29.2 GPa.", "Measured on CrF3 (R-3c): bulk modulus 29.2 GPa (high-pressure neutron powder diffraction)."], "ground_state": {"method": "r²SCAN+U", "program": "dft", "energy_above_hull_meV_per_atom": 19, "band_gap_eV": 3.45, "magnetic_order": "antiferromagnetic"}, "notes_on_the_results": {"notes": ["With 2% less and more volume (steps of 0.02 in ln V), and the shape and atoms relaxed, in the same magnetic order, the pressure changes by +1.29 and −1.22 GPa, which is a bulk modulus of 62.9 GPa.", "The r²SCAN+U gap changes by +38 meV when squeezed and by −39 meV when stretched, so dE/d ln V is −1.94 eV and dE/dP is 30.8 meV per GPa.", "The gap stays direct, so the least direct gap has nearly the same slope.", "The integral of the spin density's size, which is 0.75 μB per atom, changes by −0.12% when squeezed and by +0.13% when stretched, so d ln m/d ln V is 0.06.", "The remaining notes are on the crystal's structure and ground state.", "The crystal lies 19 meV per atom above another structure of this formula, a measured one (COD 2102652) in space group R-3c.", "In rougher runs, whose k-points may differ, another magnetic order lies only 1.4 meV per Cr above the one that is given, and has a gap in r²SCAN+U that is about 0.5 eV narrower.", "In its magnetic order, a distortion shifts atoms by up to 0.02 Å, which is averaged out in the structure that is given."]}, "run_times": {"this_property": ["r²SCAN+U relaxation in a fixed cell, 5 runs (32 atoms, 72 k-points, spin-polarised): from 42 s (1 step) to 2.4 min (4 steps) on 16 vCPUs (Intel Xeon), summing to 7.1 min.", "r²SCAN+U single point with band energies, 3 runs (32 atoms, 72 k-points, bands at 21 k-points, spin-polarised): 42 to 70 s each on 16 vCPUs (Intel Xeon), summing to 2.9 min.", "Together these used 2.7 vCPU-hours."]}}